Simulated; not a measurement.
{"formula": "Zr2Fe2Al", "space_group": "Cmmm", "property": "relaxed structure and formation energy", "method": {"name": "r²SCAN", "program": "dft", "known_error": "On magnetic metals in our tests, it missed measured formation enthalpies by 0.08 eV per atom and volumes by 2% on average. Its competing phases and elements may have used any of our builds. Put on one zero, their energies agreed within 0.13 meV per atom in nine of ten, but about one magnetic run in fifty ended in another state."}, "notes": ["The hull is built from a list of measured and predicted phases of these elements, in the same method. Most of those were relaxed by a learned potential and then loosely by DFT, which in a few left the potential's cell as it was.", "In our tests the cohesive energies of 22 transition metals missed by 0.4 eV per atom on average, and a compound carries its elements' errors in proportion.", "The states at the Fermi level are averaged over about 0.1 eV.", "The formation energy is relative to ω-Zr (lower in r²SCAN than its usual form), ferromagnetic bcc Fe and fcc Al.", "Our list of phases has no other structure of this formula, so none was compared.", "r²SCAN puts the magnetic metals Cr, Fe and Co too low in energy beside many of their compounds, so one that has been made can seem unstable, most of all where that element is among its competing phases. In our tests, the formation energies of CoSb, Co₂P, Zr₂Co, HfCo₂, FeGe, FeSi and Cr₃Si lay about 0.1 to 0.2 eV per atom above measured ones, but those of Pt's alloys with Cr or Fe (CrPt₃, FePt, FePt₃ and Fe₃Pt) lay about as far below.", "r²SCAN can give a metal moments that are too large, or that the real one lacks, and can choose the wrong order."], "structure": {"cell": {"a": 3.616, "b": 13.663, "c": 3.463}, "sites": [["Zr", "4i", 0, 0.1269, 0], ["Fe", "4j", 0, 0.3041, 0.5], ["Al", "2c", 0.5, 0, 0.5]], "relaxed_in": "r²SCAN", "before_relaxation": {"source": "a guess, made by putting other elements into a structure that a learned potential had relaxed, and scaling its cell", "space_group": "Cmmm", "cell": {"a": 3.88, "b": 13.656, "c": 3.182}, "sites": [["Zr", "4i", 0, 0.1521, 0], ["Fe", "4j", 0, 0.31, 0.5], ["Al", "2c", 0.5, 0, 0.5]]}}, "values": {"formation_energy_eV_per_atom": -0.171, "energy_above_hull_meV_per_atom": 169, "cohesive_energy_eV_per_atom": 5.03, "band_gap_eV": 0.0, "states_at_fermi_level_per_eV_per_atom": 0.55, "unenhanced_sommerfeld_coefficient_mJ_per_K2_per_mol_of_atoms": 1.29, "density_g_per_cm3": 6.23, "volume_Å3_per_atom": 17.11, "magnetic_order": "ferromagnetic", "kind_of_order_is_decided_in_this_method": true, "net_moment_μB_per_formula_unit": 3.23, "dimensions_of_bonding": 3, "is_polar": false, "nearest_neighbours_Å": {"Fe–Fe": 2.34, "Fe–Al": 2.68, "Zr–Fe": 2.68}, "neighbours": {"Zr": "6 Fe (4 at 2.68 and 2 at 2.98 Å), 4 Al at 3.04 Å and 3 Zr (2 at 3.46 and 1 at 3.47 Å)", "Fe": "2 Fe at 2.34 Å (101° apart), 6 Zr (4 at 2.68 and 2 at 2.98 Å) and 1 Al at 2.68 Å", "Al": "2 Fe at 2.68 Å (180° apart) and 8 Zr at 3.04 Å"}, "shortest_distances_of_other_pairs_Å": {"Al–Al": 3.46}, "lowest_mixture_of_other_formulas": [{"formula": "Zr2Fe3Al", "space_group": "P6_3/mmc", "share_of_atoms": 0.48, "formation_energy_eV_per_atom": -0.31, "structure_is_from": "the Materials Project"}, {"formula": "Zr4Al3", "space_group": "P6/mmm", "share_of_atoms": 0.28, "formation_energy_eV_per_atom": -0.512, "structure_is_from": "the Materials Project"}, {"formula": "ZrFe2", "space_group": "Fd-3m", "share_of_atoms": 0.24, "formation_energy_eV_per_atom": -0.199, "structure_is_from": "the Materials Project"}], "energy_above_that_mixture_meV_per_atom": 169}, "notes_on_the_results": {"notes": ["DFT reaches this structure both by itself and after a learned potential has taken the relaxation's first steps. No distortion of lower symmetry was looked for, except any that an order of spins or orbitals brings, so the crystal may be unstable against one."]}, "run_times": {"relaxation_and_ground_state": ["The learned potential PET-OMat, first guess at the structure, which DFT may not use (5 atoms): 11 s on 4 vCPUs (AMD EPYC).", "r²SCAN single point, 20 runs: from 5 s (5 atoms, 512 k-points, light settings) to 31 s (10 atoms, 224 k-points, spin-polarised, light settings) on 4 vCPUs (AMD EPYC), summing to 5.0 min.", "r²SCAN single point, 9 runs (spin-polarised): from 8 s (10 atoms, 288 k-points, light settings) to 31 s (10 atoms, 605 k-points) on 16 vCPUs (AMD EPYC), summing to 2.1 min.", "r²SCAN relaxation, 4 runs (spin-polarised): from 10 s (5 atoms, 448 k-points, 6 steps) to 40 s (10 atoms, 240 k-points, 9 steps) on 16 vCPUs (AMD EPYC), summing to 89 s.", "r²SCAN relaxation, 2 runs (5 atoms, spin-polarised): 11 s (160 k-points, 3 steps) and 14 s (168 k-points, 7 steps) on 4 vCPUs (AMD EPYC).", "r²SCAN single point, 4 runs (spin-polarised, light settings): from 13 s (5 atoms, 448 k-points) to 5.7 min (10 atoms, 240 k-points) on 4 vCPUs (AMD EPYC), summing to 7.4 min.", "r²SCAN single point with band energies (5 atoms, 1,024 k-points, bands at 418 k-points, spin-polarised): 15 s on 16 vCPUs (AMD EPYC).", "Together these used 1.9 vCPU-hours."]}}